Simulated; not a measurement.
{"formula": "CuInGeS4", "space_group": "I-4", "property": "lattice thermal conductivity", "of": {"temperature_K": 600}, "method": {"name": "the phonons' Boltzmann equation with three-phonon, four-phonon and isotope scattering, and wave-like tunnelling between branches, on forces from r²SCAN", "program": "The DFT code, phono3py 4.13 and FourPhonon 1.3, with our own scripts for the force constants", "known_error": "In our test of r²SCAN near 300 K on 7 crystals with such strongly damped phonons, it was typically a factor of 1.4 from the measured value, and mostly too low."}, "notes": ["The crystal is taken as perfectly ordered, and any mixing of its elements on one kind of site, as in a solid solution, would usually lower the conductivity, and greatly if their masses differ widely.", "The conductivity is a mean over directions, for the perfect lattice as it is at 0 K, whether or not that survives to this temperature.", "The force constants were fitted to the forces in 206 randomly displaced supercells, with Born charges found by perturbation theory with r²SCAN.", "The strongest bonds set the cubic forces' share, which says little of a loosely held atom.", "The carriers' medians are weighted by the heat that each mode carries, and that of the free path needn't be the product of the other two. These medians follow whichever modes still carry the heat, so more scattering can raise them.", "Branches are counted from the lowest at each wavevector.", "The phonons' mesh has 1,694 wavevectors, and a listed mode's share of the heat is that of all its equivalent wavevectors together. The modes nearest Γ also stand for the longer waves that the mesh misses, so their shares, and those of the lowest frequencies, depend on the mesh. The four-phonon rates are sampled at random, so the lifetime and share of a mode that is scattered mostly that way can be far off.", "Tunnelling between branches is in the conductivity, and is left out of the shares of the heat and of the medians.", "Wavevectors q are in the reciprocal axes of the conventional cell.", "The remaining notes are on the crystal's structure and ground state.", "r²SCAN puts Cu's and Ag's filled d levels too high, so such a compound's gap is typically 0.6 to 1.1 eV too narrow, and can close."], "caution": "Some of these results are doubtful; see the notes after them.", "structure": {"cell": {"a": 5.573, "c": 10.092}, "sites": [["Cu", "2a", 0, 0, 0], ["In", "2b", 0, 0, 0.5], ["Ge", "2c", 0, 0.5, 0.25], ["S", "8g", 0.2264, 0.2444, 0.1342]], "relaxed_in": "r²SCAN", "starting_structure": "a calculated one from the Materials Project"}, "values": {"conductivity_W_per_m_K": 3.3, "conductivity_by_axis_W_per_m_K": {"a": 2.8, "b": 2.8, "c": 4.4}, "isotopically_pure_conductivity_W_per_m_K": 3.3, "conductivity_in_100_nm_grains_W_per_m_K": 2.0, "conductivity_by_axis_within_one_100_nm_grain_W_per_m_K": {"a": 1.7, "b": 1.7, "c": 2.6}, "frequency_below_which_heat_is_carried_in_100_nm_grains_cm-1": {"50%": 46, "90%": 67}, "percent_of_heat_by_the_lowest_three_branches_in_100_nm_grains": 96, "lattice_thermal_diffusivity_mm2_per_s": 1.8, "isochoric_heat_capacity_MJ_per_m3_K": 1.8, "heat_carriers": {"median_free_path_nm": 49, "median_speed_km_per_s": 2.3, "median_lifetime_ps": 18, "percent_of_heat_capacity_that_carries_half_the_heat": 0.73}, "frequency_below_which_heat_is_carried_cm-1": {"50%": 38, "90%": 64}, "percent_of_heat_by_frequency_cm-1": {"0 to 20": 16, "20 to 30": 19, "30 to 40": 17, "40 to 50": 17, "50 to 60": 15, "60 to 70": 10, "70 to 80": 3, "over 80": 2}, "percent_of_heat_by_branch": {"1": 38, "2": 32, "3": 28, "4": 0, "5": 0, "6": 1, "7 to 21": 1}, "modes_that_carry_the_most_heat": [{"branch": 3, "at": "q = (1/11, 0, 0)", "equivalent_wavevectors": 4, "frequency_cm-1": 21, "speed_km_per_s": 3.8, "lifetime_ps": 57, "percent_of_heat": 3.2}, {"branch": 1, "at": "q = (1/11, 0, 1/7)", "equivalent_wavevectors": 8, "frequency_cm-1": 13, "speed_km_per_s": 1.8, "lifetime_ps": 150, "percent_of_heat": 2.9}, {"branch": 3, "at": "q = (1/11, 0, 1/7)", "equivalent_wavevectors": 8, "frequency_cm-1": 33, "speed_km_per_s": 4.3, "lifetime_ps": 25, "percent_of_heat": 2.9}, {"branch": 2, "at": "q = (1/11, 0, 1/7)", "equivalent_wavevectors": 8, "frequency_cm-1": 20, "speed_km_per_s": 2.8, "lifetime_ps": 58, "percent_of_heat": 2.9}, {"branch": 3, "at": "q = (0, 0, 1/7)", "equivalent_wavevectors": 2, "frequency_cm-1": 19, "speed_km_per_s": 4.0, "lifetime_ps": 100, "percent_of_heat": 2.5}, {"branch": 2, "at": "q = (1/11, 0, 0)", "equivalent_wavevectors": 4, "frequency_cm-1": 16, "speed_km_per_s": 2.8, "lifetime_ps": 81, "percent_of_heat": 2.5}, {"branch": 1, "at": "q = (1/11, 0, 2/7)", "equivalent_wavevectors": 8, "frequency_cm-1": 22, "speed_km_per_s": 2.6, "lifetime_ps": 60, "percent_of_heat": 2.0}, {"branch": 1, "at": "q = (1/11, 1/11, 1/7)", "equivalent_wavevectors": 8, "frequency_cm-1": 18, "speed_km_per_s": 2.3, "lifetime_ps": 69, "percent_of_heat": 2.0}], "heat_capacity_weighted_anharmonic_linewidth_percent_of_frequency": 4.7, "that_linewidth_without_four_phonon_scattering_percent": 3.1, "cubic_forces_at_classical_thermal_displacements_percent_of_harmonic": 27, "four_phonon_percent_of_heat_carrying_phonons_scattering": 28, "tunnelling_percent_of_conductivity": 4}, "ground_state": {"method": "r²SCAN", "program": "dft", "energy_above_hull_meV_per_atom": 0, "magnetic_order": "none"}, "notes_on_the_results": {"notes": ["The conductivity would be 47% higher without four-phonon scattering, and 1% lower in the relaxation-time approximation.", "Our own correction for the longest sound waves, which phono3py's mesh samples poorly, gives 11% of the conductivity.", "The grains' walls are taken to scatter every phonon. The conductivity in grains includes 0.12 W/(m K) of tunnelling, which was calculated again with the walls' scattering added to the modes' widths. The values by axis within one grain include tunnelling.", "Tunnelling isn't calculated again for the mean values without four-phonon scattering and with one isotope of each element, but is held at 0.12 W/(m K).", "By the fitted force constants, the lowest optical mode at Γ is 85 cm⁻¹, moving the atoms mostly perpendicular to c, with 44% of its kinetic energy on Cu, 36% on S and 16% on In; and the lowest mode of the waves that double the cell, at q = (1/2, 0, 1/2), is 48 cm⁻¹, with 38% of its kinetic energy on In, 26% on S, 20% on Ge and 17% on Cu. A mode can be low because its atoms are heavy, so these shares needn't show which atom is held most loosely.", "At 600 K its phonons are strongly damped. Heat then also shifts their frequencies, which is left out, and can change the value by a third or more.", "A separate calculation of its harmonic spectrum, by frozen waves, found no imaginary mode at its own wavevectors."]}, "run_times": {"this_property": ["Drawing of randomly displaced supercells: 2 s on 4 vCPUs (Intel Xeon).", "r²SCAN single point, 52 runs: from 7 s (21 atoms, 32 k-points) to 18 s (35 atoms, 24 k-points) on 16 vCPUs (AMD EPYC), summing to 8.3 min.", "r²SCAN single point, 158 runs: from 13 s (21 atoms, 12 k-points) to 28 s (35 atoms, 9 k-points) on 4 vCPUs (AMD EPYC), summing to 55 min.", "r²SCAN DFPT permittivity and Born charges with their ground state (7 atoms, 5×5×5 k-mesh, further k-points of its own for the field's response): 17 s on 16 vCPUs (AMD EPYC).", "phono3py and FourPhonon, phonon Boltzmann transport with three-phonon scattering and randomly sampled four-phonon processes, after a fit of force constants to given forces (7 atoms, 1,694 three-phonon q-points): 3.9 min on 16 vCPUs (Intel Xeon).", "Together these used 7.0 vCPU-hours."]}}